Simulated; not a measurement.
{"material": "amorphous Sr₀.₉Mg₀.₁O₁ on GaN", "family": "amorphous insulators on GaN and silicon carbide", "design": {"channel": "GaN", "host": "Sr", "guest": "Mg", "share": 0.1, "nitrogen": 0}, "what": "one periodic stack of amorphous Sr₀.₉Mg₀.₁O₁ and GaN(0001), with two interfaces", "formula": "Ga120Mg5Sr49H18N120O63", "method": "Quenched from the melt with the learned potential PET-MAD, and partly relaxed in r²SCAN with the channel's inner planes held. The barriers use this stack's line-up, HSE06 edges for the channel, and dielectric-dependent PBE0 edges for the vibrating glass. The channel is two mirrored halves, whose backs are capped with hydrogen and face each other across a gap.", "check_against_measurements": {"summary": "Barriers for holes were compared with 18 photoemission values from three groups, mostly of simple oxides on GaN. A change of insulator within one group's values was 0.63 eV off, against 1.03 eV for predicting no change, but among the metal oxides alone it was hardly better than predicting no change. Barriers for electrons failed the same check (1.6 eV off, no better than no change), and oxynitrides, the interface's own dipole and the other properties are unchecked.", "properties": {"barrier for holes": {"bar": "missed, with an error in a change of 0.63 eV, where 0.5 was allowed and predicting no change gives 1.03", "least_change_taken_as_resolved": "0.65 eV"}}, "failed": {"barrier for electrons": "an error in a change of 1.63 eV, against a bar of 0.50 and 1.60 for predicting no change"}}, "known_limit": "Against 12 measured cases on GaN and SiC, ten of this method's conduction edges were within about 0.8 eV, as often high as low. MgO's was about 3 eV too low, and that of an oxide of Al and Ti 1.5 eV too high. So a change in the barrier for electrons between insulators was no better than predicting none.", "caveats": ["By our own rule, a cell is partly crystallised if its cations' strongest Bragg peak is over half a perfect crystal's. Glassy ones have 0.15 to 0.4 of it, and some lie between.", "The hybrid's gaps of these glasses can miss those of real films by about 2 eV either way. Silica's is 9.9 eV against a measured 8.9 (Afanas'ev and Stesmans, 2000), and MgO's barriers on GaN are 2.3 eV for holes and 0.1 for electrons, against a measured 1.2 and 2.8 (Supardan and colleagues, 2019)."], "quench_ps": 14.1, "partly_crystallised": false, "strongest_bragg_peak_of_the_cations": 0.208, "barriers_ev": {"electrons": 1.583, "holes": -0.424}, "r2scan_gap_at_one_k_point_ev": 0.832, "largest_force_left_ev_angstrom": 0.233, "structure_from_learned_potential": {"lattice_angstrom": [[9.567, 5.524, 0.0], [-9.567, 5.524, 0.0], [0.0, 0.0, 52.416]], "sites_fractional": [["Ga", 0.983, 0.4847, 0.532], ["Ga", 0.1571, 0.8469, 0.5345], ["Ga", 0.0174, 0.0008, 0.5359], ["Ga", 0.1647, 0.3361, 0.536], ["Ga", 0.3222, 0.6647, 0.5394], ["Ga", 0.3349, 0.1646, 0.5298], ["Ga", 0.5004, 0.5016, 0.5378], ["Ga", 0.6787, 0.8375, 0.5371], ["Ga", 0.5013, 0.999, 0.5371], ["Ga", 0.6833, 0.3296, 0.5341], ["Ga", 0.8338, 0.6638, 0.5345], ["Ga", 0.8378, 0.1825, 0.533], ["N", 0.1541, 0.6678, 0.5258], ["N", 0.3347, 0.9972, 0.5226], ["N", 0.1725, 0.1727, 0.5226], ["N", 0.3335, 0.5031, 0.5249], ["N", 0.5007, 0.8299, 0.5259], ["N", 0.508, 0.3325, 0.5256], ["N", 0.666, 0.6658, 0.5236], ["N", 0.8466, 0.0116, 0.5259], ["N", 0.6621, 0.1575, 0.5214], ["N", 0.8288, 0.5002, 0.5203], ["N", 0.9902, 0.8303, 0.5206], ["N", 0.0059, 0.336, 0.5201], ["Ga", 0.1659, 0.667, 0.4866], ["Ga", 0.3341, 0.9982, 0.4849], ["Ga", 0.1656, 0.1675, 0.485], ["Ga", 0.3336, 0.5012, 0.487], ["Ga", 0.5001, 0.8321, 0.4874], ["Ga", 0.5028, 0.3357, 0.4859], ["Ga", 0.6666, 0.6668, 0.4863], ["Ga", 0.8348, 0.0008, 0.4866], ["Ga", 0.6653, 0.1648, 0.4848], ["Ga", 0.8329, 0.5009, 0.4841], ["Ga", 0.9983, 0.8325, 0.4844], ["Ga", 0.001, 0.3333, 0.4839], ["N", 0.0, 0.5, 0.4735], ["N", 0.1667, 0.8333, 0.4735], ["N", 0.0, 0.0, 0.4735], ["N", 0.1667, 0.3333, 0.4735], ["N", 0.3333, 0.6667, 0.4735], ["N", 0.3333, 0.1667, 0.4735], ["N", 0.5, 0.5, 0.4735], ["N", 0.6667, 0.8333, 0.4735], ["N", 0.5, 0.0, 0.4735], ["N", 0.6667, 0.3333, 0.4735], ["N", 0.8333, 0.6667, 0.4735], ["N", 0.8333, 0.1667, 0.4735], ["Ga", 0.0, 0.5, 0.4362], ["Ga", 0.1667, 0.8333, 0.4362], ["Ga", 0.0, 0.0, 0.4362], ["Ga", 0.1667, 0.3333, 0.4362], ["Ga", 0.3333, 0.6667, 0.4362], ["Ga", 0.3333, 0.1667, 0.4362], ["Ga", 0.5, 0.5, 0.4362], ["Ga", 0.6667, 0.8333, 0.4362], ["Ga", 0.5, 0.0, 0.4362], ["Ga", 0.6667, 0.3333, 0.4362], ["Ga", 0.8333, 0.6667, 0.4362], ["Ga", 0.8333, 0.1667, 0.4362], ["N", 0.1667, 0.6667, 0.424], ["N", 0.3333, 1.0, 0.424], ["N", 0.1667, 0.1667, 0.424], ["N", 0.3333, 0.5, 0.424], ["N", 0.5, 0.8333, 0.424], ["N", 0.5, 0.3333, 0.424], ["N", 0.6667, 0.6667, 0.424], ["N", 0.8333, 1.0, 0.424], ["N", 0.6667, 0.1667, 0.424], ["N", 0.8333, 0.5, 0.424], ["N", 0.0, 0.8333, 0.424], ["N", 1.0, 0.3333, 0.424], ["Ga", 0.1667, 0.6667, 0.3866], ["Ga", 0.3333, 1.0, 0.3866], ["Ga", 0.1667, 0.1667, 0.3866], ["Ga", 0.3333, 0.5, 0.3866], ["Ga", 0.5, 0.8333, 0.3866], ["Ga", 0.5, 0.3333, 0.3866], ["Ga", 0.6667, 0.6667, 0.3866], ["Ga", 0.8333, 1.0, 0.3866], ["Ga", 0.6667, 0.1667, 0.3866], ["Ga", 0.8333, 0.5, 0.3866], ["Ga", 0.0, 0.8333, 0.3866], ["Ga", 1.0, 0.3333, 0.3866], ["N", 0.0, 0.5, 0.3744], ["N", 0.1667, 0.8333, 0.3744], ["N", 0.0, 0.0, 0.3744], ["N", 0.1667, 0.3333, 0.3744], ["N", 0.3333, 0.6667, 0.3744], ["N", 0.3333, 0.1667, 0.3744], ["N", 0.5, 0.5, 0.3744], ["N", 0.6667, 0.8333, 0.3744], ["N", 0.5, 0.0, 0.3744], ["N", 0.6667, 0.3333, 0.3744], ["N", 0.8333, 0.6667, 0.3744], ["N", 0.8333, 0.1667, 0.3744], ["Ga", 0.0, 0.5, 0.3371], ["Ga", 0.1667, 0.8333, 0.3371], ["Ga", 0.0, 0.0, 0.3371], ["Ga", 0.1667, 0.3333, 0.3371], ["Ga", 0.3333, 0.6667, 0.3371], ["Ga", 0.3333, 0.1667, 0.3371], ["Ga", 0.5, 0.5, 0.3371], ["Ga", 0.6667, 0.8333, 0.3371], ["Ga", 0.5, 0.0, 0.3371], ["Ga", 0.6667, 0.3333, 0.3371], ["Ga", 0.8333, 0.6667, 0.3371], ["Ga", 0.8333, 0.1667, 0.3371], ["N", 0.1667, 0.6667, 0.3249], ["N", 0.3333, 1.0, 0.3249], ["N", 0.1667, 0.1667, 0.3249], ["N", 0.3333, 0.5, 0.3249], ["N", 0.5, 0.8333, 0.3249], ["N", 0.5, 0.3333, 0.3249], ["N", 0.6667, 0.6667, 0.3249], ["N", 0.8333, 1.0, 0.3249], ["N", 0.6667, 0.1667, 0.3249], ["N", 0.8333, 0.5, 0.3249], ["N", 0.0, 0.8333, 0.3249], ["N", 1.0, 0.3333, 0.3249], ["H", 0.3333, 1.0, 0.3054], ["H", 0.1667, 0.1667, 0.3054], ["H", 0.3333, 0.5, 0.3054], ["H", 0.5, 0.8333, 0.3054], ["H", 0.6667, 0.6667, 0.3054], ["H", 0.6667, 0.1667, 0.3054], ["H", 0.8333, 0.5, 0.3054], ["H", 0.0, 0.8333, 0.3054], ["H", 1.0, 0.3333, 0.3054], ["Ga", 0.9919, 0.485, 0.9966], ["Ga", 0.1713, 0.8392, 0.9976], ["Ga", 0.9986, 0.9974, 0.9982], ["Ga", 0.1779, 0.331, 0.9967], ["Ga", 0.3311, 0.6688, 0.0055], ["Ga", 0.3539, 0.1706, 0.0039], ["Ga", 0.5023, 0.5069, 0.9985], ["Ga", 0.6689, 0.8382, 0.0064], ["Ga", 0.5105, 0.0266, 0.9991], ["Ga", 0.6545, 0.3221, 0.0038], ["Ga", 0.834, 0.6644, 0.9968], ["Ga", 0.825, 0.1573, 0.0017], ["N", 0.1599, 0.6629, 0.0103], ["N", 0.3348, 0.9953, 0.0136], ["N", 0.1753, 0.1633, 0.0108], ["N", 0.3348, 0.5034, 0.012], ["N", 0.5, 0.8426, 0.0094], ["N", 0.5024, 0.3467, 0.0146], ["N", 0.6702, 0.6707, 0.0119], ["N", 0.8375, 0.9987, 0.0141], ["N", 0.6712, 0.1699, 0.0159], ["N", 0.8289, 0.4942, 0.0106], ["N", 0.0001, 0.8303, 0.0107], ["N", 0.0034, 0.3247, 0.0104], ["Ga", 0.1628, 0.6662, 0.0491], ["Ga", 0.3325, 0.9983, 0.0502], ["Ga", 0.1668, 0.1661, 0.0488], ["Ga", 0.3331, 0.4978, 0.0497], ["Ga", 0.4998, 0.8359, 0.0505], ["Ga", 0.5003, 0.3353, 0.0511], ["Ga", 0.6679, 0.6648, 0.0497], ["Ga", 0.8364, 0.0017, 0.0509], ["Ga", 0.6674, 0.1668, 0.0516], ["Ga", 0.8337, 0.5001, 0.0487], ["Ga", 0.9998, 0.8331, 0.0483], ["Ga", 0.0013, 0.3329, 0.0483], ["N", 0.0, 0.5, 0.0618], ["N", 0.1667, 0.8333, 0.0618], ["N", 0.0, 0.0, 0.0618], ["N", 0.1667, 0.3333, 0.0618], ["N", 0.3333, 0.6667, 0.0618], ["N", 0.3333, 0.1667, 0.0618], ["N", 0.5, 0.5, 0.0618], ["N", 0.6667, 0.8333, 0.0618], ["N", 0.5, 0.0, 0.0618], ["N", 0.6667, 0.3333, 0.0618], ["N", 0.8333, 0.6667, 0.0618], ["N", 0.8333, 0.1667, 0.0618], ["Ga", 0.0, 0.5, 0.0991], ["Ga", 0.1667, 0.8333, 0.0991], ["Ga", 0.0, 0.0, 0.0991], ["Ga", 0.1667, 0.3333, 0.0991], ["Ga", 0.3333, 0.6667, 0.0991], ["Ga", 0.3333, 0.1667, 0.0991], ["Ga", 0.5, 0.5, 0.0991], ["Ga", 0.6667, 0.8333, 0.0991], ["Ga", 0.5, 0.0, 0.0991], ["Ga", 0.6667, 0.3333, 0.0991], ["Ga", 0.8333, 0.6667, 0.0991], ["Ga", 0.8333, 0.1667, 0.0991], ["N", 0.1667, 0.6667, 0.1113], ["N", 0.3333, 1.0, 0.1113], ["N", 0.1667, 0.1667, 0.1113], ["N", 0.3333, 0.5, 0.1113], ["N", 0.5, 0.8333, 0.1113], ["N", 0.5, 0.3333, 0.1113], ["N", 0.6667, 0.6667, 0.1113], ["N", 0.8333, 1.0, 0.1113], ["N", 0.6667, 0.1667, 0.1113], ["N", 0.8333, 0.5, 0.1113], ["N", 0.0, 0.8333, 0.1113], ["N", 1.0, 0.3333, 0.1113], ["Ga", 0.1667, 0.6667, 0.1486], ["Ga", 0.3333, 1.0, 0.1486], ["Ga", 0.1667, 0.1667, 0.1486], ["Ga", 0.3333, 0.5, 0.1486], ["Ga", 0.5, 0.8333, 0.1486], ["Ga", 0.5, 0.3333, 0.1486], ["Ga", 0.6667, 0.6667, 0.1486], ["Ga", 0.8333, 1.0, 0.1486], ["Ga", 0.6667, 0.1667, 0.1486], ["Ga", 0.8333, 0.5, 0.1486], ["Ga", 0.0, 0.8333, 0.1486], ["Ga", 1.0, 0.3333, 0.1486], ["N", 0.0, 0.5, 0.1609], ["N", 0.1667, 0.8333, 0.1609], ["N", 0.0, 0.0, 0.1609], ["N", 0.1667, 0.3333, 0.1609], ["N", 0.3333, 0.6667, 0.1609], ["N", 0.3333, 0.1667, 0.1609], ["N", 0.5, 0.5, 0.1609], ["N", 0.6667, 0.8333, 0.1609], ["N", 0.5, 0.0, 0.1609], ["N", 0.6667, 0.3333, 0.1609], ["N", 0.8333, 0.6667, 0.1609], ["N", 0.8333, 0.1667, 0.1609], ["Ga", 0.0, 0.5, 0.1982], ["Ga", 0.1667, 0.8333, 0.1982], ["Ga", 0.0, 0.0, 0.1982], ["Ga", 0.1667, 0.3333, 0.1982], ["Ga", 0.3333, 0.6667, 0.1982], ["Ga", 0.3333, 0.1667, 0.1982], ["Ga", 0.5, 0.5, 0.1982], ["Ga", 0.6667, 0.8333, 0.1982], ["Ga", 0.5, 0.0, 0.1982], ["Ga", 0.6667, 0.3333, 0.1982], ["Ga", 0.8333, 0.6667, 0.1982], ["Ga", 0.8333, 0.1667, 0.1982], ["N", 0.1667, 0.6667, 0.2104], ["N", 0.3333, 1.0, 0.2104], ["N", 0.1667, 0.1667, 0.2104], ["N", 0.3333, 0.5, 0.2104], ["N", 0.5, 0.8333, 0.2104], ["N", 0.5, 0.3333, 0.2104], ["N", 0.6667, 0.6667, 0.2104], ["N", 0.8333, 1.0, 0.2104], ["N", 0.6667, 0.1667, 0.2104], ["N", 0.8333, 0.5, 0.2104], ["N", 0.0, 0.8333, 0.2104], ["N", 1.0, 0.3333, 0.2104], ["H", 0.3333, 1.0, 0.2299], ["H", 0.1667, 0.1667, 0.2299], ["H", 0.3333, 0.5, 0.2299], ["H", 0.5, 0.8333, 0.2299], ["H", 0.6667, 0.6667, 0.2299], ["H", 0.6667, 0.1667, 0.2299], ["H", 0.8333, 0.5, 0.2299], ["H", 0.0, 0.8333, 0.2299], ["H", 1.0, 0.3333, 0.2299], ["O", 0.6431, 0.8209, 0.6936], ["O", 0.4103, 0.8339, 0.7902], ["Sr", 0.9512, 0.8995, 0.6066], ["O", 0.4085, 0.278, 0.8427], ["Sr", 0.6026, 0.4895, 0.8234], ["O", 0.6494, 0.0514, 0.7524], ["O", 0.6747, 0.9941, 0.8359], ["Sr", 0.3083, 0.9025, 0.9037], ["O", 0.9341, 0.456, 0.6203], ["O", 0.8528, 0.6018, 0.8397], ["Sr", 0.0288, 0.6689, 0.9411], ["O", 0.498, 0.8043, 0.6341], ["O", 0.9742, 0.4568, 0.9624], ["O", 0.3776, 0.6846, 0.7359], ["Sr", 0.8768, 0.3745, 0.6679], ["O", 0.8594, 0.8647, 0.7872], ["O", 0.2495, 0.9754, 0.7719], ["Sr", 0.5483, 0.9433, 0.6699], ["O", 0.978, 0.0089, 0.9639], ["Mg", 0.263, 0.4087, 0.678], ["Sr", 0.6364, 0.4536, 0.7032], ["O", 0.1981, 0.0472, 0.9066], ["O", 0.1406, 0.8725, 0.8229], ["Sr", 0.9858, 0.3811, 0.8882], ["Sr", 0.2229, 0.1239, 0.7314], ["O", 0.0628, 0.6345, 0.8983], ["Sr", 0.1493, 0.6522, 0.7088], ["Sr", 0.5133, 0.8275, 0.5905], ["O", 0.737, 0.6558, 0.6178], ["Sr", 0.2474, 0.6392, 0.6434], ["Sr", 0.9024, 0.8412, 0.8293], ["O", 0.5184, 0.1392, 0.9038], ["O", 0.7885, 0.1417, 0.6774], ["O", 0.3376, 0.4637, 0.641], ["Sr", 0.3948, 0.9182, 0.7451], ["O", 0.5595, 0.4726, 0.9107], ["Sr", 0.9705, 0.235, 0.9486], ["Sr", 0.3132, 0.0103, 0.5953], ["Sr", 0.2609, 0.5638, 0.7774], ["O", 0.124, 0.4667, 0.6787], ["Sr", 0.8723, 0.7954, 0.7072], ["O", 0.8528, 0.6469, 0.5688], ["O", 0.0833, 0.6425, 0.7759], ["O", 0.4005, 0.8679, 0.8661], ["Sr", 0.7695, 0.821, 0.9397], ["O", 0.2973, 0.8135, 0.6758], ["Mg", 0.8667, 0.154, 0.8312], ["O", 0.9605, 0.0112, 0.7332], ["O", 0.4179, 0.2309, 0.6131], ["Sr", 0.2273, 0.3689, 0.8425], ["O", 0.5049, 0.0234, 0.5715], ["Sr", 0.9755, 0.1129, 0.7762], ["Sr", 0.9214, 0.4593, 0.8131], ["Sr", 0.4811, 0.4036, 0.7644], ["O", 0.1928, 0.3443, 0.8889], ["O", 0.2058, 0.3251, 0.9627], ["O", 0.8343, 0.3337, 0.5577], ["Sr", 0.633, 0.8519, 0.88], ["Sr", 0.2127, 0.0939, 0.949], ["O", 0.2295, 0.261, 0.7722], ["Mg", 0.2238, 0.818, 0.795], ["Sr", 0.6704, 0.4, 0.6092], ["O", 0.216, 0.1982, 0.6819], ["O", 0.9411, 0.8702, 0.6629], ["Sr", 0.2498, 0.112, 0.8095], ["O", 0.2039, 0.8731, 0.9635], ["O", 0.1321, 0.9658, 0.5615], ["O", 0.4834, 0.5792, 0.7949], ["O", 0.7422, 0.0925, 0.9707], ["Sr", 0.4597, 0.7443, 0.8295], ["O", 0.508, 0.1821, 0.9776], ["Sr", 0.9006, 0.6474, 0.6484], ["Sr", 0.6403, 0.4162, 0.9457], ["Sr", 0.7758, 0.0347, 0.7172], ["O", 0.6365, 0.3355, 0.7898], ["O", 0.5161, 0.5121, 0.9647], ["O", 0.2873, 0.6719, 0.5735], ["Sr", 0.3941, 0.534, 0.9282], ["Sr", 0.0168, 0.0746, 0.8865], ["Sr", 0.6302, 0.7774, 0.7692], ["O", 0.4575, 0.5043, 0.6898], ["Mg", 0.692, 0.6573, 0.5824], ["O", 0.1909, 0.5576, 0.828], ["Mg", 0.5096, 0.6572, 0.7142], ["O", 0.8263, 0.6523, 0.962], ["O", 0.8658, 0.2283, 0.7958], ["Sr", 0.1374, 0.7109, 0.8535], ["O", 0.8504, 0.1412, 0.9096], ["Sr", 0.1844, 0.9473, 0.6736], ["O", 0.6069, 0.6658, 0.8537], ["O", 0.1162, 0.3129, 0.569], ["Sr", 0.2958, 0.3553, 0.5999], ["Sr", 0.4226, 0.3054, 0.6556], ["O", 0.1198, 0.812, 0.6189], ["O", 0.0289, 0.1206, 0.8359], ["Sr", 0.9848, 0.1099, 0.6626], ["Sr", 0.7243, 0.2981, 0.7523], ["O", 0.6712, 0.4141, 0.6555], ["Sr", 0.7536, 0.611, 0.8806], ["O", 0.851, 0.2946, 0.8516], ["O", 0.5163, 0.2579, 0.7307], ["Sr", 0.0082, 0.8046, 0.7613], ["O", 0.1346, 0.8746, 0.7175], ["O", 0.017, 0.1314, 0.6182], ["O", 0.8352, 0.8378, 0.8964], ["O", 0.7165, 0.8376, 0.5716], ["Sr", 0.6104, 0.0816, 0.7972], ["Sr", 0.5855, 0.6644, 0.6522], ["Sr", 0.3889, 0.2642, 0.8883], ["Sr", 0.9317, 0.2595, 0.5971], ["O", 0.512, 0.5011, 0.5727], ["O", 0.5415, 0.7995, 0.9254], ["Sr", 0.6265, 0.0481, 0.9313], ["Sr", 0.0502, 0.6332, 0.5881], ["O", 0.8947, 0.5719, 0.6966], ["Sr", 0.5937, 0.1318, 0.8609], ["O", 0.648, 0.6279, 0.7358]]}, "structure_after_r2scan": {"lattice_angstrom": [[9.567, 5.524, 0.0], [-9.567, 5.524, 0.0], [0.0, 0.0, 52.416]], "sites_fractional": [["Ga", 0.9802, 0.4835, 0.5323], ["Ga", 0.163, 0.8467, 0.5334], ["Ga", 0.0167, 0.0055, 0.5347], ["Ga", 0.1623, 0.3353, 0.5362], ["Ga", 0.3192, 0.664, 0.5389], ["Ga", 0.3212, 0.15, 0.5341], ["Ga", 0.4967, 0.4965, 0.5383], ["Ga", 0.6758, 0.8354, 0.537], ["Ga", 0.5016, 0.999, 0.537], ["Ga", 0.6791, 0.3283, 0.5345], ["Ga", 0.8326, 0.6639, 0.5345], ["Ga", 0.8379, 0.1836, 0.5334], ["N", 0.1516, 0.6656, 0.5248], ["N", 0.3378, 0.9959, 0.5215], ["N", 0.1714, 0.1748, 0.522], ["N", 0.3318, 0.5025, 0.5249], ["N", 0.4996, 0.8288, 0.5256], ["N", 0.4994, 0.3241, 0.5265], ["N", 0.6641, 0.6637, 0.5236], ["N", 0.8436, 0.0104, 0.5256], ["N", 0.6629, 0.1587, 0.5215], ["N", 0.8261, 0.4992, 0.5205], ["N", 0.9931, 0.8329, 0.5214], ["N", 0.0045, 0.3363, 0.52], ["Ga", 0.1654, 0.6666, 0.4865], ["Ga", 0.3351, 0.9998, 0.485], ["Ga", 0.1671, 0.1685, 0.4853], ["Ga", 0.3335, 0.5009, 0.4873], ["Ga", 0.4997, 0.8323, 0.4875], ["Ga", 0.5003, 0.3329, 0.4871], ["Ga", 0.6657, 0.666, 0.4866], ["Ga", 0.8346, 0.0011, 0.4867], ["Ga", 0.6653, 0.1651, 0.485], ["Ga", 0.8324, 0.5004, 0.4844], ["Ga", 0.9986, 0.8328, 0.4849], ["Ga", 0.0013, 0.3335, 0.4841], ["N", 0.0, 0.5, 0.4735], ["N", 0.1667, 0.8333, 0.4735], ["N", 0.0, 0.0, 0.4735], ["N", 0.1667, 0.3333, 0.4735], ["N", 0.3333, 0.6667, 0.4735], ["N", 0.3333, 0.1667, 0.4735], ["N", 0.5, 0.5, 0.4735], ["N", 0.6667, 0.8333, 0.4735], ["N", 0.5, 0.0, 0.4735], ["N", 0.6667, 0.3333, 0.4735], ["N", 0.8333, 0.6667, 0.4735], ["N", 0.8333, 0.1667, 0.4735], ["Ga", 0.0, 0.5, 0.4362], ["Ga", 0.1667, 0.8333, 0.4362], ["Ga", 0.0, 0.0, 0.4362], ["Ga", 0.1667, 0.3333, 0.4362], ["Ga", 0.3333, 0.6667, 0.4362], ["Ga", 0.3333, 0.1667, 0.4362], ["Ga", 0.5, 0.5, 0.4362], ["Ga", 0.6667, 0.8333, 0.4362], ["Ga", 0.5, 0.0, 0.4362], ["Ga", 0.6667, 0.3333, 0.4362], ["Ga", 0.8333, 0.6667, 0.4362], ["Ga", 0.8333, 0.1667, 0.4362], ["N", 0.1667, 0.6667, 0.424], ["N", 0.3333, 1.0, 0.424], ["N", 0.1667, 0.1667, 0.424], ["N", 0.3333, 0.5, 0.424], ["N", 0.5, 0.8333, 0.424], ["N", 0.5, 0.3333, 0.424], ["N", 0.6667, 0.6667, 0.424], ["N", 0.8333, 1.0, 0.424], ["N", 0.6667, 0.1667, 0.424], ["N", 0.8333, 0.5, 0.424], ["N", 0.0, 0.8333, 0.424], ["N", 1.0, 0.3333, 0.424], ["Ga", 0.1667, 0.6667, 0.3866], ["Ga", 0.3333, 1.0, 0.3866], ["Ga", 0.1667, 0.1667, 0.3866], ["Ga", 0.3333, 0.5, 0.3866], ["Ga", 0.5, 0.8333, 0.3866], ["Ga", 0.5, 0.3333, 0.3866], ["Ga", 0.6667, 0.6667, 0.3866], ["Ga", 0.8333, 1.0, 0.3866], ["Ga", 0.6667, 0.1667, 0.3866], ["Ga", 0.8333, 0.5, 0.3866], ["Ga", 0.0, 0.8333, 0.3866], ["Ga", 1.0, 0.3333, 0.3866], ["N", 0.0, 0.5, 0.3744], ["N", 0.1667, 0.8333, 0.3744], ["N", 0.0, 0.0, 0.3744], ["N", 0.1667, 0.3333, 0.3744], ["N", 0.3333, 0.6667, 0.3744], ["N", 0.3333, 0.1667, 0.3744], ["N", 0.5, 0.5, 0.3744], ["N", 0.6667, 0.8333, 0.3744], ["N", 0.5, 0.0, 0.3744], ["N", 0.6667, 0.3333, 0.3744], ["N", 0.8333, 0.6667, 0.3744], ["N", 0.8333, 0.1667, 0.3744], ["Ga", 0.0, 0.5, 0.3371], ["Ga", 0.1667, 0.8333, 0.3371], ["Ga", 0.0, 0.0, 0.3371], ["Ga", 0.1667, 0.3333, 0.3371], ["Ga", 0.3333, 0.6667, 0.3371], ["Ga", 0.3333, 0.1667, 0.3371], ["Ga", 0.5, 0.5, 0.3371], ["Ga", 0.6667, 0.8333, 0.3371], ["Ga", 0.5, 0.0, 0.3371], ["Ga", 0.6667, 0.3333, 0.3371], ["Ga", 0.8333, 0.6667, 0.3371], ["Ga", 0.8333, 0.1667, 0.3371], ["N", 0.1667, 0.6667, 0.3249], ["N", 0.3333, 1.0, 0.3249], ["N", 0.1667, 0.1667, 0.3249], ["N", 0.3333, 0.5, 0.3249], ["N", 0.5, 0.8333, 0.3249], ["N", 0.5, 0.3333, 0.3249], ["N", 0.6667, 0.6667, 0.3249], ["N", 0.8333, 1.0, 0.3249], ["N", 0.6667, 0.1667, 0.3249], ["N", 0.8333, 0.5, 0.3249], ["N", 0.0, 0.8333, 0.3249], ["N", 1.0, 0.3333, 0.3249], ["H", 0.3333, 1.0, 0.3054], ["H", 0.1667, 0.1667, 0.3054], ["H", 0.3333, 0.5, 0.3054], ["H", 0.5, 0.8333, 0.3054], ["H", 0.6667, 0.6667, 0.3054], ["H", 0.6667, 0.1667, 0.3054], ["H", 0.8333, 0.5, 0.3054], ["H", 0.0, 0.8333, 0.3054], ["H", 1.0, 0.3333, 0.3054], ["Ga", 0.9915, 0.4864, 0.9967], ["Ga", 0.173, 0.8401, 0.9976], ["Ga", 0.9983, 0.0004, 0.9983], ["Ga", 0.1809, 0.3294, 0.9973], ["Ga", 0.3291, 0.6673, 0.0058], ["Ga", 0.359, 0.1755, 0.0025], ["Ga", 0.5033, 0.5221, 0.9979], ["Ga", 0.6688, 0.8511, 0.0031], ["Ga", 0.5197, 0.0216, 0.9982], ["Ga", 0.6547, 0.3264, 0.0026], ["Ga", 0.8327, 0.6687, 0.997], ["Ga", 0.8209, 0.1528, 0.0023], ["N", 0.1588, 0.663, 0.0106], ["N", 0.3424, 0.0001, 0.0123], ["N", 0.1771, 0.1621, 0.0111], ["N", 0.3316, 0.5023, 0.0126], ["N", 0.4949, 0.8374, 0.0121], ["N", 0.504, 0.3551, 0.0135], ["N", 0.6727, 0.6817, 0.0117], ["N", 0.8403, 0.0013, 0.0148], ["N", 0.6726, 0.176, 0.0156], ["N", 0.8296, 0.4975, 0.0105], ["N", 0.0022, 0.8336, 0.0106], ["N", 0.0017, 0.3231, 0.0098], ["Ga", 0.1629, 0.6661, 0.0491], ["Ga", 0.334, 0.999, 0.0493], ["Ga", 0.1672, 0.1654, 0.0486], ["Ga", 0.3331, 0.498, 0.0498], ["Ga", 0.5002, 0.8352, 0.0502], ["Ga", 0.5005, 0.3366, 0.0502], ["Ga", 0.6682, 0.6678, 0.0489], ["Ga", 0.8354, 0.0004, 0.0509], ["Ga", 0.667, 0.1674, 0.0513], ["Ga", 0.8332, 0.5002, 0.0484], ["Ga", 0.9997, 0.8334, 0.0481], ["Ga", 0.0008, 0.332, 0.0481], ["N", 0.0, 0.5, 0.0618], ["N", 0.1667, 0.8333, 0.0618], ["N", 0.0, 0.0, 0.0618], ["N", 0.1667, 0.3333, 0.0618], ["N", 0.3333, 0.6667, 0.0618], ["N", 0.3333, 0.1667, 0.0618], ["N", 0.5, 0.5, 0.0618], ["N", 0.6667, 0.8333, 0.0618], ["N", 0.5, 0.0, 0.0618], ["N", 0.6667, 0.3333, 0.0618], ["N", 0.8333, 0.6667, 0.0618], ["N", 0.8333, 0.1667, 0.0618], ["Ga", 0.0, 0.5, 0.0991], ["Ga", 0.1667, 0.8333, 0.0991], ["Ga", 0.0, 0.0, 0.0991], ["Ga", 0.1667, 0.3333, 0.0991], ["Ga", 0.3333, 0.6667, 0.0991], ["Ga", 0.3333, 0.1667, 0.0991], ["Ga", 0.5, 0.5, 0.0991], ["Ga", 0.6667, 0.8333, 0.0991], ["Ga", 0.5, 0.0, 0.0991], ["Ga", 0.6667, 0.3333, 0.0991], ["Ga", 0.8333, 0.6667, 0.0991], ["Ga", 0.8333, 0.1667, 0.0991], ["N", 0.1667, 0.6667, 0.1113], ["N", 0.3333, 1.0, 0.1113], ["N", 0.1667, 0.1667, 0.1113], ["N", 0.3333, 0.5, 0.1113], ["N", 0.5, 0.8333, 0.1113], ["N", 0.5, 0.3333, 0.1113], ["N", 0.6667, 0.6667, 0.1113], ["N", 0.8333, 1.0, 0.1113], ["N", 0.6667, 0.1667, 0.1113], ["N", 0.8333, 0.5, 0.1113], ["N", 0.0, 0.8333, 0.1113], ["N", 1.0, 0.3333, 0.1113], ["Ga", 0.1667, 0.6667, 0.1486], ["Ga", 0.3333, 1.0, 0.1486], ["Ga", 0.1667, 0.1667, 0.1486], ["Ga", 0.3333, 0.5, 0.1486], ["Ga", 0.5, 0.8333, 0.1486], ["Ga", 0.5, 0.3333, 0.1486], ["Ga", 0.6667, 0.6667, 0.1486], ["Ga", 0.8333, 1.0, 0.1486], ["Ga", 0.6667, 0.1667, 0.1486], ["Ga", 0.8333, 0.5, 0.1486], ["Ga", 0.0, 0.8333, 0.1486], ["Ga", 1.0, 0.3333, 0.1486], ["N", 0.0, 0.5, 0.1609], ["N", 0.1667, 0.8333, 0.1609], ["N", 0.0, 0.0, 0.1609], ["N", 0.1667, 0.3333, 0.1609], ["N", 0.3333, 0.6667, 0.1609], ["N", 0.3333, 0.1667, 0.1609], ["N", 0.5, 0.5, 0.1609], ["N", 0.6667, 0.8333, 0.1609], ["N", 0.5, 0.0, 0.1609], ["N", 0.6667, 0.3333, 0.1609], ["N", 0.8333, 0.6667, 0.1609], ["N", 0.8333, 0.1667, 0.1609], ["Ga", 0.0, 0.5, 0.1982], ["Ga", 0.1667, 0.8333, 0.1982], ["Ga", 0.0, 0.0, 0.1982], ["Ga", 0.1667, 0.3333, 0.1982], ["Ga", 0.3333, 0.6667, 0.1982], ["Ga", 0.3333, 0.1667, 0.1982], ["Ga", 0.5, 0.5, 0.1982], ["Ga", 0.6667, 0.8333, 0.1982], ["Ga", 0.5, 0.0, 0.1982], ["Ga", 0.6667, 0.3333, 0.1982], ["Ga", 0.8333, 0.6667, 0.1982], ["Ga", 0.8333, 0.1667, 0.1982], ["N", 0.1667, 0.6667, 0.2104], ["N", 0.3333, 1.0, 0.2104], ["N", 0.1667, 0.1667, 0.2104], ["N", 0.3333, 0.5, 0.2104], ["N", 0.5, 0.8333, 0.2104], ["N", 0.5, 0.3333, 0.2104], ["N", 0.6667, 0.6667, 0.2104], ["N", 0.8333, 1.0, 0.2104], ["N", 0.6667, 0.1667, 0.2104], ["N", 0.8333, 0.5, 0.2104], ["N", 0.0, 0.8333, 0.2104], ["N", 1.0, 0.3333, 0.2104], ["H", 0.3333, 1.0, 0.2299], ["H", 0.1667, 0.1667, 0.2299], ["H", 0.3333, 0.5, 0.2299], ["H", 0.5, 0.8333, 0.2299], ["H", 0.6667, 0.6667, 0.2299], ["H", 0.6667, 0.1667, 0.2299], ["H", 0.8333, 0.5, 0.2299], ["H", 0.0, 0.8333, 0.2299], ["H", 1.0, 0.3333, 0.2299], ["O", 0.6277, 0.8169, 0.6925], ["O", 0.3894, 0.8274, 0.79], ["Sr", 0.9392, 0.8984, 0.6117], ["O", 0.3977, 0.2838, 0.8456], ["Sr", 0.5829, 0.4921, 0.8237], ["O", 0.6373, 0.045, 0.754], ["O", 0.6551, 0.9934, 0.8368], ["Sr", 0.3159, 0.8865, 0.908], ["O", 0.9212, 0.4513, 0.6209], ["O", 0.8369, 0.6193, 0.8397], ["Sr", 0.0155, 0.6669, 0.9405], ["O", 0.4795, 0.7915, 0.6331], ["O", 0.9756, 0.4553, 0.9625], ["O", 0.3595, 0.6822, 0.735], ["Sr", 0.8618, 0.3714, 0.6685], ["O", 0.8586, 0.879, 0.7871], ["O", 0.2329, 0.9708, 0.7695], ["Sr", 0.5316, 0.9354, 0.6684], ["O", 0.9677, 0.0161, 0.9645], ["Mg", 0.2506, 0.402, 0.6793], ["Sr", 0.6353, 0.4607, 0.7044], ["O", 0.1769, 0.0249, 0.9075], ["O", 0.1539, 0.8966, 0.8233], ["Sr", 0.9789, 0.3867, 0.8872], ["Sr", 0.2044, 0.1192, 0.731], ["O", 0.0871, 0.6375, 0.9005], ["Sr", 0.1359, 0.6511, 0.7081], ["Sr", 0.5052, 0.8196, 0.5902], ["O", 0.7263, 0.6529, 0.6178], ["Sr", 0.2315, 0.6247, 0.6437], ["Sr", 0.9226, 0.8676, 0.8287], ["O", 0.5079, 0.1467, 0.906], ["O", 0.7685, 0.1353, 0.6753], ["O", 0.3256, 0.452, 0.6418], ["Sr", 0.3848, 0.9175, 0.7449], ["O", 0.5316, 0.473, 0.9112], ["Sr", 0.9989, 0.2543, 0.9464], ["Sr", 0.3115, 0.9988, 0.5972], ["Sr", 0.2492, 0.5692, 0.7765], ["O", 0.1084, 0.4568, 0.6788], ["Sr", 0.8598, 0.8028, 0.7059], ["O", 0.8514, 0.6507, 0.5686], ["O", 0.0643, 0.6426, 0.7782], ["O", 0.3904, 0.8744, 0.8672], ["Sr", 0.7318, 0.813, 0.9412], ["O", 0.2804, 0.8059, 0.6742], ["Mg", 0.8456, 0.1597, 0.8335], ["O", 0.9425, 0.0168, 0.7317], ["O", 0.4077, 0.2179, 0.6155], ["Sr", 0.2193, 0.3674, 0.8471], ["O", 0.5054, 0.0226, 0.5713], ["Sr", 0.9611, 0.1233, 0.7752], ["Sr", 0.9217, 0.4714, 0.8171], ["Sr", 0.4628, 0.4109, 0.7621], ["O", 0.1785, 0.3401, 0.896], ["O", 0.2223, 0.3217, 0.9639], ["O", 0.8353, 0.3357, 0.5578], ["Sr", 0.6128, 0.8603, 0.879], ["Sr", 0.2034, 0.0787, 0.9489], ["O", 0.2153, 0.2617, 0.7712], ["Mg", 0.2087, 0.8229, 0.7946], ["Sr", 0.6544, 0.3969, 0.6107], ["O", 0.2009, 0.1924, 0.6829], ["O", 0.9304, 0.8742, 0.6605], ["Sr", 0.2873, 0.1385, 0.8048], ["O", 0.1975, 0.8635, 0.9634], ["O", 0.1702, 0.9988, 0.5588], ["O", 0.4696, 0.582, 0.7944], ["O", 0.6817, 0.0228, 0.9772], ["Sr", 0.4321, 0.7358, 0.83], ["O", 0.5165, 0.1969, 0.9762], ["Sr", 0.8896, 0.6442, 0.6489], ["Sr", 0.6082, 0.4259, 0.9471], ["Sr", 0.7539, 0.0354, 0.7165], ["O", 0.5612, 0.296, 0.7918], ["O", 0.5156, 0.5669, 0.9646], ["O", 0.2773, 0.6771, 0.5723], ["Sr", 0.3707, 0.5432, 0.9249], ["Sr", 0.9942, 0.0668, 0.8896], ["Sr", 0.6257, 0.785, 0.7699], ["O", 0.4449, 0.4983, 0.6911], ["Mg", 0.6885, 0.6564, 0.5824], ["O", 0.1684, 0.5536, 0.8338], ["Mg", 0.4973, 0.6577, 0.7144], ["O", 0.8133, 0.649, 0.9625], ["O", 0.845, 0.2353, 0.7972], ["Sr", 0.1401, 0.7349, 0.8561], ["O", 0.848, 0.1564, 0.9123], ["Sr", 0.1699, 0.9426, 0.673], ["O", 0.5535, 0.6477, 0.8561], ["O", 0.1068, 0.306, 0.5688], ["Sr", 0.2732, 0.3298, 0.6022], ["Sr", 0.4121, 0.295, 0.6584], ["O", 0.1055, 0.8096, 0.6183], ["O", 0.004, 0.1312, 0.843], ["Sr", 0.9746, 0.1157, 0.6635], ["Sr", 0.7003, 0.2904, 0.7579], ["O", 0.6602, 0.4186, 0.656], ["Sr", 0.7141, 0.6099, 0.8797], ["O", 0.8191, 0.2971, 0.8533], ["O", 0.5144, 0.2652, 0.7309], ["Sr", 0.9906, 0.803, 0.7603], ["O", 0.1154, 0.8721, 0.7162], ["O", 0.0183, 0.1395, 0.6187], ["O", 0.8017, 0.8318, 0.8987], ["O", 0.7103, 0.8357, 0.5713], ["Sr", 0.5887, 0.0672, 0.799], ["Sr", 0.5683, 0.6522, 0.6523], ["Sr", 0.366, 0.2511, 0.8907], ["Sr", 0.9206, 0.2559, 0.5977], ["O", 0.5076, 0.4968, 0.573], ["O", 0.5142, 0.8231, 0.9233], ["Sr", 0.6304, 0.0749, 0.9328], ["Sr", 0.037, 0.6271, 0.5889], ["O", 0.8886, 0.5804, 0.6946], ["Sr", 0.5662, 0.1369, 0.8612], ["O", 0.6429, 0.6374, 0.736]]}, "definitions": "The barrier for holes is the channel's valence edge less the insulator's, and that for electrons is the insulator's conduction edge less the channel's. By our own rule, the glass's valence edge passes over one filled level for every 20 anions, which in oxides usually puts it 0.2 to 0.7 eV under the highest, and with nitrogen can put it further. Its conduction edge passes over up to as many empty levels that are spread over fewer than ten atoms.", "run_times": ["r²SCAN and HSE06 on the channel's crystal (4 atoms): 11 s on 16 vCPUs (Intel Xeon).", "melt, quench and vibrations of the glass with PET-MAD, 6 runs (102 atoms): 894 to 1,882 s each on 4 vCPUs (AMD EPYC, Intel Xeon).", "r²SCAN relaxation of the glass in the DFT code, 6 runs (102 atoms): 158 to 782 s each on 16 vCPUs (Intel Xeon).", "levels of the glass in the DFT code, once with HSE06 and twice with dielectric-dependent PBE0, 6 runs (102 atoms): 407 to 656 s each on 16 vCPUs (Intel Xeon).", "melt and quench of the insulator on the channel with PET-MAD, 10 runs (285 atoms): 1,253 to 2,667 s each on 16 vCPUs (AMD EPYC).", "r²SCAN relaxation of the stack in the DFT code, 10 runs (375 atoms): 675 to 1,711 s each on 16 vCPUs (Intel Xeon)."]}